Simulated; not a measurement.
{"molecule": "LaMeCl2", "what": "The cross section and rate for the ionisation of dichloro(methyl)lanthanum by electrons, with its polarisability, in the gas", "formula": "CH3Cl2La", "ligands": {"Me": "methyl"}, "about": "Each species is calculated as one molecule in vacuum, in its lowest form found. Molecules are chosen to fill series, and some have never been made.", "series": ["The ions of MMeCl2, in the gas", "The ions of LaCl2X, in the gas", "The ions of LaMe₃₋ₙClₙ, in the gas"], "method": {"structure": "The lowest form found of the neutral, a singlet, from starts that the learned potential OrbMol-v2 proposed. It was relaxed in ωB97X-D3(BJ), in PySCF.", "cross_section": "The binary-encounter-Bethe (BEB) model of Kim and Rudd (Phys. Rev. A 50, 3954), a formula with no fitted constant, on the binding and kinetic energies of Hartree–Fock orbitals from PySCF 2.15.1. Those are in def2-TZVP. The level with the largest share (100%) of the orbital that ωB97X-D3(BJ)'s ion lacks is moved to ωB97M-V's vertical ionisation energy, as is any that lies above that, and the others keep Hartree–Fock's energies, which are often too deep. The rates depend strongly on those levels, so they're rougher than the peak. It's the total over all the ions that a collision gives, but leaves out excitation followed by autoionisation. Orbitals of like energies are listed together. Atoms beyond Ne have that basis uncontracted, and SBKJC core potentials, after Huo and Kim (Chem. Phys. Lett. 319, 576). Ionisation from those cores is left out.", "on_G₀W₀'s_levels": "The same sum, on ωB97X-D3(BJ)'s orbitals in that basis, with their binding energies from PySCF's G₀W₀ (density-fitted, by analytic continuation), and with no level moved. Each estimates a band of the photoelectron spectrum, without spin–orbit coupling, though beyond about 20 eV a real band often breaks up into satellites. Levels that DFT puts deeper than 40 eV only keep DFT's energies, and are marked so. A level's make-up is Löwdin's, in the free atoms' orbitals.", "dipole_and_polarisability": "ωB97M-V without its VV10 term, in PySCF, with all electrons in x2c-TZVPPall and diffuse functions. The polarisability is the electronic part alone, from the dipole in small static fields."}, "checks_against_measurements": ["On 1 measured peak cross section of a transition metal's compound, BEB on Hartree–Fock's levels is off by 0.30 Å² (2.0%), but that is too few to judge. BEB on G₀W₀'s levels is off by 9.7%.", "The rates, and the cross sections away from the peak, aren't checked.", "On 23 measured first photoelectron bands of transition metals' compounds (mostly closed shells), G₀W₀ is off by a mean of 0.25 eV (2.6%) and at most 0.7 eV, which passes the limit of 5% that was set beforehand. Their deeper levels aren't checked.", "On 16 measured polarisabilities (of hydrides, halides, three metallocenes and OsO4), ωB97M-V is off by a mean of 0.31 Å³ (3.6%), which passes the limit of 6% that was set beforehand, as do its trends. It had no case like this one, so this counts as unchecked."], "vertical_ionisation_energy_eV": {"ωB97M-V": 9.0, "PBE0-D3(BJ)": 8.85, "r²SCAN-D4": 8.67, "B2GP-PLYP-D3(BJ)": 8.89, "CCSD(T)": 8.97}, "Hartree–Fock_orbitals_[binding_eV,kinetic_eV,electrons]": [[9.7, 28.5, 2, "moved to the ionisation energy"], [11.8, 22.5, 4], [12.0, 21.7, 4], [12.3, 23.7, 2], [12.7, 23.0, 2], [14.4, 24.4, 4], [24.1, 32.5, 2], [26.6, 21.2, 2], [27.4, 19.1, 2], [28.9, 24.1, 2], [29.6, 19.7, 2], [30.3, 17.7, 2], [49.6, 17.0, 2], [304.1, 435.9, 2]], "BEB_cross_section_Å²": {"10 eV": 0.184, "12 eV": 0.601, "15 eV": 2.88, "20 eV": 6.59, "30 eV": 10.9, "50 eV": 14.4, "70 eV": 14.9, "100 eV": 14.2, "200 eV": 10.9, "500 eV": 6.24, "1000 eV": 3.74}, "its_peak": {"eV": 68, "Å²": 14.9}, "BEB_rate_coefficient_for_Maxwellian_electrons_m³_per_s": {"kT = 2 eV": {"value": 4.7e-16, "with_the_methods'_highest_and_lowest_ionisation_energies": [4.7e-16, 5.3e-16]}, "kT = 3 eV": {"value": 3.7e-15, "with_the_methods'_highest_and_lowest_ionisation_energies": [3.7e-15, 4e-15]}, "kT = 5 eV": {"value": 2.3e-14, "with_the_methods'_highest_and_lowest_ionisation_energies": [2.3e-14, 2.4e-14]}, "kT = 10 eV": {"value": 1.1e-13, "with_the_methods'_highest_and_lowest_ionisation_energies": [1.1e-13, 1.2e-13]}}, "on_G₀W₀'s_levels": {"G₀W₀_levels_[binding_eV,kinetic_eV,electrons,make-up]": [[9.1, 29.0, 2, "67% C 2p"], [11.1, 22.8, 4, "96% Cl 3p"], [11.3, 21.9, 4, "90% Cl 3p"], [11.5, 23.6, 2, "86% Cl 3p"], [11.9, 22.9, 2, "87% Cl 3p"], [13.5, 24.9, 4, "57% C 2p, 38% H 1s"], [21.1, 33.4, 2, "48% C 2s, 40% H 1s"], [22.9, 18.9, 2, "76% Cl 3s"], [23.3, 16.7, 2, "81% Cl 3s"], [26.7, 23.2, 4, "92% La 5p"], [27.0, 20.1, 2, "78% La 5p"], [44.8, 17.3, 2, "97% La 5s", "DFT's"], [278.3, 435.5, 2, "99% C 1s", "DFT's"]], "BEB_cross_section_Å²": {"10 eV": 0.168, "12 eV": 0.964, "15 eV": 3.74, "20 eV": 7.72, "30 eV": 12.6, "50 eV": 16.2, "70 eV": 16.6, "100 eV": 15.7, "200 eV": 12.0, "500 eV": 6.78, "1000 eV": 4.05}, "its_peak": {"eV": 65, "Å²": 16.7}, "BEB_rate_coefficient_for_Maxwellian_electrons_m³_per_s": {"kT = 2 eV": 5.9e-16, "kT = 3 eV": 4.6e-15, "kT = 5 eV": 2.8e-14, "kT = 10 eV": 1.3e-13}, "agreement": "Its first level, at 9.06 eV, is 1% above ωB97M-V's vertical ionisation energy. Its peak is 12% above that on Hartree–Fock's levels, and its rate at kT = 3 eV is 24% above theirs."}, "in_ωB97M-V": {"dipole_moment_D": 4.46, "mean_polarisability_Å³": 13.2}, "atoms_in_ωB97X-D3(BJ)_Å": "La 0.000 0.000 0.000; C -0.044 -1.596 -1.871; H -0.801 -1.343 -2.624; H 0.920 -1.669 -2.388; H -0.286 -2.610 -1.515; Cl 2.416 0.891 0.404; Cl -2.035 1.626 -0.103", "run_times": ["ωB97X-D3(BJ) relaxations of a neutral species, with its vibrations, and its single points in four functionals and with spin–orbit coupling, and its ions at that structure, its Hartree–Fock orbitals and its dipole in small fields, in PySCF (7 atoms): 608 s on 4 vCPUs (AMD EPYC).", "ωB97X-D3(BJ) single points of a neutral and its cation, with the neutral's Hartree–Fock orbitals and G0W0 levels, in PySCF (7 atoms): 50 s on 4 vCPUs (Intel Xeon)."]}